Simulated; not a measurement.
{"formula": "CeNi5Sn", "space_group": "P6_3/mmc", "property": "plasma frequency and Fermi velocity", "method": {"name": "r²SCAN", "program": "The DFT code and BoltzTraP2 26.3.1", "known_error": "In our tests on 28 metals, its plasma frequencies missed the measured ones by 13% in the median and were mostly too high, most of all in the magnets Fe and FeSn, at 1.7 and 2.6 times the measured."}, "notes": ["BoltzTraP2 interpolated the bands from 884 irreducible k-points. The sums over the Fermi surface are at 300 K, without spin–orbit coupling. The plasma frequency is Drude's, unscreened. All electrons are taken to have one mean free path λ, which isn't calculated. Correlations that make electrons heavier are left out.", "These are the figures of the magnetic order that is given, and can change much with that order.", "Where Ce's 4f states lie at the Fermi level, their correlation can make the real velocity and plasma frequency far lower.", "The remaining notes are on the crystal's structure and ground state.", "r²SCAN leaves the 4f electron of trivalent Ce at the Fermi level, which can make an insulator a metal. A partly filled 4f shell has several states in r²SCAN, and a calculation can end in one that is up to 0.1 eV per atom above the lowest."], "caution": "The crystal's structure or ground state is in some doubt; see the notes after the results.", "values": {"plasma_frequency_eV": 1.6, "rms_fermi_velocity_1e5_m_per_s": 1.4, "resistivity_times_mean_free_path_1e-16_ohm_m2": 28.6, "lowest_plasma_frequency_eV": 1.54, "highest_plasma_frequency_eV": 1.71, "resistivity_times_mean_free_path_along_best_axis_1e-16_ohm_m2": 26.2, "resistivity_times_mean_free_path_along_worst_axis_1e-16_ohm_m2": 30.0}, "structure": {"cell": {"a": 4.844, "c": 19.552}, "sites": [["Ce", "2a", 0, 0, 0], ["Ce", "2c", "1/3", "2/3", 0.25], ["Ni", "2b", 0, 0, 0.25], ["Ni", "2d", "1/3", "2/3", 0.75], ["Ni", "4f", "1/3", "2/3", 0.5431], ["Ni", "12k", 0.1663, 0.3326, 0.6462], ["Sn", "4f", "1/3", "2/3", 0.0878]], "relaxed_in": "r²SCAN", "starting_structure": "a measured one from the Crystallography Open Database"}, "ground_state": {"method": "r²SCAN", "program": "dft", "energy_above_hull_meV_per_atom": 0, "magnetic_order": "antiferromagnetic"}, "notes_on_the_results": {"notes": ["The plasma frequency is 1.54 eV in the ab plane and 1.71 along c, with a root mean square of 1.60. On their own k-mesh, these sums have 0.71 states per eV and atom at the Fermi level.", "The resistivity times λ is 30.0 × 10⁻¹⁶ Ω m² in the ab plane and 26.2 along c, with a harmonic mean of 28.6.", "The remaining notes are on the crystal's structure and ground state.", "DFT often gives a metal weak moments that the real one lacks, so this one's may not be real."]}, "run_times": {"this_property": ["r²SCAN single point with band energies, 34 runs (56 atoms, 150 k-points, spin-polarised): from 4.3 min (bands at 27 k-points) to 19 min (bands at 80 k-points) on 16 vCPUs (Intel Xeon), summing to 4.6 h.", "BoltzTraP2, band interpolation and Boltzmann transport, 5 runs (56 atoms, 76 bands): from 6 s (64 irreducible k-points) to 20 s (884 irreducible k-points) on 4 vCPUs (AMD EPYC), summing to 53 s.", "Together these used 74 vCPU-hours."]}}